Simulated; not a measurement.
{"material": "KNbO₃/BaZr₀.₅Ge₀.₅O₃ on KNbO₃(001)", "family": "junctions of perovskite oxides", "design": {"substrate": "KNbO3", "face": "001", "first": "KNbO3", "second": "BaZr0.5Ge0.5O3"}, "junction": "KNbO₃/BaZr₀.₅Ge₀.₅O₃ on KNbO₃(001)", "structure": "perovskite", "substrate": "KNbO₃", "face": "(001)", "method": {"program": "dft", "version": "0.2.0 for most permittivities and relaxations of superlattices", "settings": "PAW at 520 eV. Each layer is relaxed in r²SCAN as a strained bulk crystal. Its band edges are those of a dielectric-dependent hybrid, which is PBE0 with its share of exact exchange set once to the inverse of the layer's electronic permittivity in r²SCAN. r²SCAN adds the shifts from a finer k-mesh and from spin–orbit coupling. The potentials at the atoms of an r²SCAN superlattice line up the two layers, whose middles are held while the interfaces relax, and the barriers are the mean of its two interfaces'."}, "check_against_measurements": {"summary": "The barrier for holes was compared with five measured junctions (Schafranek et al., 2011; Treske et al., 2015; Baniecki et al., 2017; Kim et al., 2019; Hoffmann et al., 2026), which are too few for a verdict. Two of the five are photoemission values that their authors think 0.3 and 0.4 eV too small, and two more junctions were left out since laboratories disagree. Its mean error was 0.58 eV in a value, more than the measured values' mean size of 0.34 eV, and 0.43 eV in a change between two junctions, which beats predicting no change (0.73 eV) only through one of the five. Two barriers calculated as 1.1 eV were measured as 0.16 and 0.30 eV, and one calculated as −0.54 eV as 0.15 eV. HSE06, which hadn't been chosen beforehand, did better on the same five, with 0.37 eV in a value and 0.16 eV in a change. The barrier for electrons did worse than predicting no change, with a mean error of 1.2 eV on six junctions, whose values were derived from valence offsets and gaps, or from tunnelling fits that their authors call underestimates (Kim et al., 2017 and 2019; Cho et al., 2021). Alloys and the gaps are unchecked.", "properties": {"barrier for holes": {"bar": "missed, with too few cases, an error in a change of 0.43 eV, against a bar of 0.35 and 0.73 for predicting no change, and an error in a value of 0.58 eV, against a bar of 0.17", "least_change_taken_as_resolved": "0.75 eV"}}, "failed": {"barrier for electrons": "an error in a change of 0.83 eV, against a bar of 0.13 and 0.27 for predicting no change"}}, "warnings": "An alloy is one small ordered cell, the interfaces are undoped, and the atoms don't vibrate. Whether a layer could be grown, or would relax its strain, separate or take another structure, is untested. Each bulk layer keeps a centre of inversion, so a ferroelectric is calculated unpolarised. The superlattice's free planes can polarise. In five junctions with a titanate, barring their moves in the plane changed the r²SCAN line-up by up to 0.05 eV. Relaxed in the DFT code's r²SCAN, eleven alloys' lattice constants lay from 0.1% below to 0.8% above the interpolated ones, so an alloy's strains can be out by that much. Two B cations in equal amounts are in rock-salt order, whose gap may be far from a random alloy's. The layers share an AO plane at one interface and a BO₂ plane at the other, and the barriers are the mean of the two. Those planes leave no charge even where the cations' valences differ, so any electron gas is left out.", "definitions": "The barrier for electrons is the second layer's conduction edge less the first's, and that for holes is the first's valence edge less the second's. Of the four methods, the last is the result, and the only one that the check against measurements speaks of. The substrate only sets the lattice in the plane. Strain is positive under tension, against a lattice that in an alloy is interpolated linearly between calculated ones.", "barriers_from_the_first_layer_into_the_second_eV": {"r²SCAN": {"electrons": 2.768, "holes": -0.131}, "HSE06": {"electrons": 2.875, "holes": -0.04}, "dielectric-dependent hybrid": {"electrons": 2.997, "holes": 0.246}, "that hybrid with spin–orbit coupling": {"electrons": 3.009, "holes": 0.25}}, "calculated_alignment": "straddling (type I)", "layers": [{"material": "KNbO₃", "is_an_ordered_model_of_an_alloy": false, "strains_along_the_cell_vectors_in_the_plane_percent": [0.0, 0.0], "principal_strains_in_the_plane_percent": [0.0, 0.0], "strain_along_the_growth_percent": 0.0, "mean_bonds_A": {"Nb–O": 1.998}, "mean_B_O_B_angles_degrees": {"in the plane": 180.0, "across the plane": 180.0}, "electronic_permittivity_r2scan": 5.73, "share_of_exact_exchange": 0.174, "orbitals_of_the_edges_r2scan": {"valence": {"O 2p": 1.0}, "conduction": {"Nb 4d": 1.0}}, "gap_eV": {"r²SCAN": 1.947, "HSE06": 2.828, "dielectric-dependent hybrid": 2.934, "that hybrid with spin–orbit coupling": 2.889}, "structure_before_relaxing_A": {"symbols": ["O", "O", "O", "O", "O", "O", "O", "O", "O", "O", "O", "O", "Nb", "Nb", "Nb", "Nb", "K", "K", "K", "K"], "cell": [[5.652, 0.0, 0.0], [0.0, 5.652, 0.0], [0.0, 0.0, 7.992]], "positions": [[1.2717, 1.5543, -0.199828], [4.0977, 1.2717, 0.199828], [1.5543, 4.3803, -0.199828], [4.3803, 4.0977, 0.199828], [0.28256, 0.0, 1.998], [2.54344, 2.826, 1.998], [1.2717, 1.5543, 4.195828], [4.0977, 1.2717, 3.796172], [1.5543, 4.3803, 4.195828], [4.3803, 4.0977, 3.796172], [-0.28256, 0.0, 5.994], [3.10856, 2.826, 5.994], [0.0, 0.0, 0.0], [2.826, 2.826, 0.0], [0.0, 0.0, 3.996], [2.826, 2.826, 3.996], [2.826, 0.0, 1.998], [0.0, 2.826, 1.998], [2.826, 0.0, 5.994], [0.0, 2.826, 5.994]]}, "structure_after_relaxing_A": {"symbols": ["O", "O", "O", "O", "O", "O", "O", "O", "O", "O", "O", "O", "Nb", "Nb", "Nb", "Nb", "K", "K", "K", "K"], "cell": [[5.652, 0.0, 0.0], [0.0, 5.652, 0.0], [0.0, 0.0, 7.992261]], "positions": [[1.413109, 1.412932, 7.992041], [4.239109, 1.413068, 0.00022], [1.412891, 4.238932, 7.992041], [4.238891, 4.239068, 0.00022], [-0.000508, -0.000347, 1.998065], [2.826508, 2.825653, 1.998065], [1.413109, 1.412932, 3.99635], [4.239109, 1.413068, 3.99591], [1.412891, 4.238932, 3.99635], [4.238891, 4.239068, 3.99591], [5.652508, 0.000347, 5.994196], [2.825492, 2.826347, 5.994196], [0.0, -0.0, 0.0], [2.826, 2.826, 0.0], [0.0, -0.0, 3.99613], [2.826, 2.826, 3.99613], [2.825328, -0.000307, 1.998065], [0.000672, 2.825693, 1.998065], [2.826672, 0.000307, 5.994196], [-0.000672, 2.826307, 5.994196]]}}, {"material": "BaZr₀.₅Ge₀.₅O₃", "is_an_ordered_model_of_an_alloy": true, "strains_along_the_cell_vectors_in_the_plane_percent": [-1.6, -1.6], "principal_strains_in_the_plane_percent": [-1.6, -1.6], "strain_along_the_growth_percent": 0.51, "mean_bonds_A": {"Zr–O": 2.099, "Ge–O": 1.926}, "mean_B_O_B_angles_degrees": {"in the plane": 180.0, "across the plane": 180.0}, "electronic_permittivity_r2scan": 4.46, "share_of_exact_exchange": 0.224, "orbitals_of_the_edges_r2scan": {"valence": {"O 2p": 1.0}, "conduction": {"O 2p": 0.157, "Zr 4d": 0.84}}, "gap_eV": {"r²SCAN": 4.584, "HSE06": 5.663, "dielectric-dependent hybrid": 6.177, "that hybrid with spin–orbit coupling": 6.148}, "structure_before_relaxing_A": {"symbols": ["O", "O", "O", "O", "O", "O", "O", "O", "O", "O", "O", "O", "Zr", "Ge", "Ge", "Zr", "Ba", "Ba", "Ba", "Ba"], "cell": [[5.652, 0.0, 0.0], [0.0, 5.652, 0.0], [0.0, 0.0, 8.202077]], "positions": [[1.2717, 1.5543, -0.205058], [4.0977, 1.2717, 0.205058], [1.5543, 4.3803, -0.205058], [4.3803, 4.0977, 0.205058], [0.282592, 0.0, 2.050519], [2.543408, 2.826, 2.050519], [1.2717, 1.5543, 4.306096], [4.0977, 1.2717, 3.89598], [1.5543, 4.3803, 4.306096], [4.3803, 4.0977, 3.89598], [-0.282592, 0.0, 6.151557], [3.108592, 2.826, 6.151557], [0.0, 0.0, 0.0], [2.826, 2.826, 0.0], [0.0, 0.0, 4.101038], [2.826, 2.826, 4.101038], [2.826, 0.0, 2.050519], [0.0, 2.826, 2.050519], [2.826, 0.0, 6.151557], [0.0, 2.826, 6.151557]]}, "structure_after_relaxing_A": {"symbols": ["O", "O", "O", "O", "O", "O", "O", "O", "O", "O", "O", "O", "Zr", "Ge", "Ge", "Zr", "Ba", "Ba", "Ba", "Ba"], "cell": [[5.652, 0.0, 0.0], [0.0, 5.652, 0.0], [-0.000662, 0.0, 8.164098]], "positions": [[1.475938, 1.476579, 8.163969], [4.175456, 1.476571, 0.000129], [1.475882, 4.175429, 8.163969], [4.175401, 4.175421, 0.00013], [-4.8e-05, -1.2e-05, 2.11956], [2.825718, 2.825988, 1.962489], [1.349125, 1.349429, 4.082178], [4.302268, 1.349421, 4.08192], [1.34907, 4.302579, 4.082179], [4.302213, 4.302571, 4.08192], [5.651387, 1.2e-05, 6.044538], [2.825621, 2.826012, 6.201609], [0.0, 0.0, 0.0], [2.826, 2.826, 0.0], [-0.000331, 0.0, 4.082049], [2.825669, 2.826, 4.082049], [2.825837, 3e-06, 2.041052], [-0.000168, 2.826003, 2.040997], [2.825501, -3e-06, 6.123047], [-0.000494, 2.825997, 6.123101]]}}], "superlattice": {"thicknesses_A": {"BaZr₀.₅Ge₀.₅O₃": 22.5, "KNbO₃": 26.0}, "atoms_held": [1, 3, 6, 8, 11, 14, 17, 20, 23, 26, 29, 31, 34, 36, 39, 42, 45, 48, 51, 53, 56, 59, 63, 66, 70, 73, 76, 79, 82, 85, 89, 92, 95, 98, 102, 105, 108, 111, 115, 118], "structure_before_relaxing_A": {"symbols": ["O", "O", "O", "O", "O", "O", "O", "O", "O", "O", "O", "O", "O", "O", "O", "O", "O", "O", "O", "O", "O", "O", "O", "O", "O", "O", "O", "O", "O", "O", "O", "O", "O", "Zr", "Zr", "Zr", "Ge", "Ge", "Ge", "Ge", "Ge", "Zr", "Zr", "Zr", "Ba", "Ba", "Ba", "Ba", "Ba", "Ba", "Ba", "Ba", "Ba", "Ba", "Ba", "O", "O", "O", "O", "O", "O", "O", "O", "O", "O", "O", "O", "O", "O", "O", "O", "O", "O", "O", "O", "O", "O", "O", "O", "O", "O", "O", "O", "O", "O", "O", "O", "O", "O", "O", "O", "O", "O", "O", "Nb", "Nb", "Nb", "Nb", "Nb", "Nb", "Nb", "Nb", "Nb", "Nb", "Nb", "Nb", "Nb", "K", "K", "K", "K", "K", "K", "K", "K", "K", "K", "K", "K", "K"], "cell": [[5.652, 0.0, 0.0], [0.0, 5.652, 0.0], [-0.00182, 0.0, 48.426118]], "positions": [[1.474779, 1.476579, 48.425989], [1.475938, 1.476579, 8.163969], [1.475276, 1.476579, 16.328067], [4.174794, 1.476571, 8.164227], [4.174132, 1.476571, 16.328325], [1.474723, 4.175429, 48.425989], [1.475882, 4.175429, 8.163969], [1.47522, 4.175429, 16.328067], [4.174739, 4.175421, 8.164228], [4.174077, 4.175421, 16.328326], [-4.8e-05, 5.651988, 2.11956], [5.65129, 5.651988, 10.283658], [5.650628, 5.651988, 18.447756], [2.825718, 2.825988, 1.962489], [2.825056, 2.825988, 10.126587], [2.824394, 2.825988, 18.290685], [1.349125, 1.349429, 4.082178], [1.348463, 1.349429, 12.246276], [1.347801, 1.349429, 20.410374], [4.302268, 1.349421, 4.08192], [4.301606, 1.349421, 12.246018], [4.300944, 1.349421, 20.410116], [1.34907, 4.302579, 4.082179], [1.348408, 4.302579, 12.246277], [1.347746, 4.302579, 20.410375], [4.302213, 4.302571, 4.08192], [4.301551, 4.302571, 12.246018], [4.300889, 4.302571, 20.410116], [5.651387, 1.2e-05, 6.044538], [5.650725, 1.2e-05, 14.208636], [2.825621, 2.826012, 6.201609], [2.824959, 2.826012, 14.365707], [2.824297, 2.826012, 22.529805], [-0.0, -0.0, -0.0], [5.651338, -0.0, 8.164098], [5.650676, -0.0, 16.328196], [2.825338, 2.826, 8.164098], [2.824676, 2.826, 16.328196], [5.651669, -0.0, 4.082049], [5.651007, -0.0, 12.246147], [5.650345, -0.0, 20.410245], [2.825669, 2.826, 4.082049], [2.825007, 2.826, 12.246147], [2.824345, 2.826, 20.410245], [2.825837, 3e-06, 2.041052], [2.825175, 3e-06, 10.20515], [2.824513, 3e-06, 18.369248], [5.651832, 2.826003, 2.040997], [5.65117, 2.826003, 10.205095], [5.650508, 2.826003, 18.369193], [2.825501, 5.651997, 6.123047], [2.824839, 5.651997, 14.287145], [5.651506, 2.825997, 6.123101], [5.650844, 2.825997, 14.287199], [5.650182, 2.825997, 22.451297], [1.411288, 1.412932, 24.449115], [1.411288, 1.412932, 32.441376], [1.411289, 1.412932, 40.433637], [4.237288, 1.413068, 24.449555], [4.237289, 1.413068, 32.441816], [4.237288, 1.413068, 40.434077], [4.239109, 1.413068, 0.00022], [1.41107, 4.238932, 24.449115], [1.41107, 4.238932, 32.441376], [1.41107, 4.238932, 40.433637], [4.23707, 4.239068, 24.449555], [4.23707, 4.239068, 32.441816], [4.23707, 4.239068, 40.434077], [4.238891, 4.239068, 0.00022], [5.649672, 5.651653, 26.4474], [5.649672, 5.651653, 34.439661], [5.649672, 5.651653, 42.431922], [2.824688, 2.825653, 26.4474], [2.824688, 2.825653, 34.439661], [2.824688, 2.825653, 42.431922], [1.411288, 1.412932, 28.445685], [1.411288, 1.412932, 36.437946], [1.411289, 1.412932, 44.430207], [4.237288, 1.413068, 28.445245], [4.237288, 1.413068, 36.437506], [4.237288, 1.413068, 44.429767], [1.41107, 4.238932, 28.445685], [1.41107, 4.238932, 36.437946], [1.41107, 4.238932, 44.430207], [4.23707, 4.239068, 28.445245], [4.237071, 4.239068, 36.437506], [4.23707, 4.239068, 44.429767], [5.650688, 0.000347, 22.45127], [5.650688, 0.000347, 30.443531], [-0.001312, 0.000347, 38.435792], [-0.001312, 0.000347, 46.428053], [2.823672, 2.826347, 30.443531], [2.823672, 2.826347, 38.435792], [2.823672, 2.826347, 46.428053], [5.65018, -0.0, 24.449335], [5.65018, -0.0, 32.441596], [5.65018, -0.0, 40.433857], [2.82418, 2.826, 24.449335], [2.82418, 2.826, 32.441596], [2.82418, 2.826, 40.433857], [2.826, 2.826, 0.0], [5.65018, -0.0, 28.445465], [5.65018, -0.0, 36.437726], [5.65018, -0.0, 44.429987], [2.82418, 2.826, 28.445465], [2.82418, 2.826, 36.437726], [2.82418, 2.826, 44.429987], [2.823508, 5.651693, 26.4474], [2.823508, 5.651693, 34.439661], [2.823508, 5.651693, 42.431922], [5.650852, 2.825693, 26.4474], [-0.001149, 2.825693, 34.439661], [-0.001149, 2.825693, 42.431922], [2.824852, 0.000307, 22.45127], [2.824852, 0.000307, 30.443531], [2.824852, 0.000307, 38.435792], [2.824852, 0.000307, 46.428053], [5.649507, 2.826307, 30.443531], [5.649508, 2.826307, 38.435792], [5.649508, 2.826307, 46.428053]]}, "structure_after_relaxing_A": {"symbols": ["O", "O", "O", "O", "O", "O", "O", "O", "O", "O", "O", "O", "O", "O", "O", "O", "O", "O", "O", "O", "O", "O", "O", "O", "O", "O", "O", "O", "O", "O", "O", "O", "O", "Zr", "Zr", "Zr", "Ge", "Ge", "Ge", "Ge", "Ge", "Zr", "Zr", "Zr", "Ba", "Ba", "Ba", "Ba", "Ba", "Ba", "Ba", "Ba", "Ba", "Ba", "Ba", "O", "O", "O", "O", "O", "O", "O", "O", "O", "O", "O", "O", "O", "O", "O", "O", "O", "O", "O", "O", "O", "O", "O", "O", "O", "O", "O", "O", "O", "O", "O", "O", "O", "O", "O", "O", "O", "O", "O", "Nb", "Nb", "Nb", "Nb", "Nb", "Nb", "Nb", "Nb", "Nb", "Nb", "Nb", "Nb", "Nb", "K", "K", "K", "K", "K", "K", "K", "K", "K", "K", "K", "K", "K"], "cell": [[5.652, 0.0, 0.0], [0.0, 5.652, 0.0], [-0.00182, 0.0, 48.426118]], "positions": [[1.447155, 1.450393, 48.506468], [1.475938, 1.476579, 8.163969], [1.475957, 1.476173, 16.323273], [4.174794, 1.476571, 8.164227], [4.173722, 1.476164, 16.323357], [1.447099, 4.201615, 48.506468], [1.475882, 4.175429, 8.163969], [1.475901, 4.175835, 16.323273], [4.174739, 4.175421, 8.164228], [4.173667, 4.175828, 16.323358], [-0.000501, 5.651988, 2.162896], [5.65129, 5.651988, 10.283658], [5.65077, 5.651988, 18.430874], [2.825983, 2.825988, 2.047519], [2.825056, 2.825988, 10.126587], [2.824729, 2.825988, 18.282172], [1.348683, 1.34902, 4.12038], [1.348463, 1.349429, 12.246276], [1.331686, 1.353653, 20.40018], [4.302609, 1.349056, 4.120546], [4.301606, 1.349421, 12.246018], [4.317738, 1.353636, 20.400145], [1.348628, 4.302988, 4.120381], [1.348408, 4.302579, 12.246277], [1.331631, 4.298355, 20.400181], [4.302554, 4.302936, 4.120546], [4.301551, 4.302571, 12.246018], [4.317683, 4.298356, 20.400145], [5.651487, 1.2e-05, 6.062972], [5.650725, 1.2e-05, 14.208636], [2.825576, 2.826012, 6.235717], [2.824959, 2.826012, 14.365707], [2.824623, 2.826012, 22.509938], [9.2e-05, 0.0, 0.018767], [5.651338, 0.0, 8.164098], [5.650796, 0.0, 16.316314], [2.825338, 2.826, 8.164098], [2.824816, 2.826, 16.320118], [5.651626, 0.0, 4.111334], [5.651007, 0.0, 12.246147], [5.650694, 0.0, 20.359955], [2.82573, 2.826, 4.13074], [2.825007, 2.826, 12.246147], [2.824677, 2.826, 20.388692], [2.825819, 3e-06, 2.104299], [2.825175, 3e-06, 10.20515], [2.824763, 3e-06, 18.380451], [5.651929, 2.826003, 2.104246], [5.65117, 2.826003, 10.205095], [5.650748, 2.826003, 18.352577], [2.825566, 5.651997, 6.146838], [2.824839, 5.651997, 14.287145], [5.651404, 2.825997, 6.14682], [5.650844, 2.825997, 14.287199], [5.650574, 2.825997, 22.375293], [1.399381, 1.423596, 24.455629], [1.411288, 1.412932, 32.441376], [1.415114, 1.417256, 40.421192], [4.249964, 1.423737, 24.45571], [4.237289, 1.413068, 32.441816], [4.233085, 1.41676, 40.420538], [4.201155, 1.44957, 0.079998], [1.399163, 4.228268, 24.455629], [1.41107, 4.238932, 32.441376], [1.414895, 4.234608, 40.421192], [4.249746, 4.228399, 24.45571], [4.23707, 4.239068, 32.441816], [4.232867, 4.235376, 40.420538], [4.200937, 4.202566, 0.079998], [5.650574, 5.651653, 26.463362], [5.649672, 5.651653, 34.439661], [5.649695, 5.651653, 42.393408], [2.8244, 2.825653, 26.456268], [2.824688, 2.825653, 34.439661], [2.824772, 2.825653, 42.416658], [1.41446, 1.415324, 28.453468], [1.411288, 1.412932, 36.437946], [1.415464, 1.416001, 44.395736], [4.234543, 1.415456, 28.453337], [4.237288, 1.413068, 36.437506], [4.234213, 1.417225, 44.39644], [1.414242, 4.23654, 28.453468], [1.41107, 4.238932, 36.437946], [1.415245, 4.235863, 44.395736], [4.234325, 4.23668, 28.453337], [4.237071, 4.239068, 36.437506], [4.233995, 4.234911, 44.39644], [5.650583, 0.000347, 22.471914], [5.650169, 0.000347, 30.450971], [-0.001312, 0.000347, 38.435792], [-0.001855, 0.000347, 46.351696], [2.824436, 2.826347, 30.448516], [2.823672, 2.826347, 38.435792], [2.823818, 2.826347, 46.409195], [5.650552, 0.0, 24.406853], [5.65018, 0.0, 32.441596], [5.648055, 0.0, 40.440261], [2.824543, 2.826, 24.488683], [2.82418, 2.826, 32.441596], [2.821995, 2.826, 40.395129], [2.826146, 2.826, -0.08666], [5.650413, 0.0, 28.429072], [5.65018, 0.0, 36.437726], [5.653361, 0.0, 44.433058], [2.824417, 2.826, 28.472963], [2.82418, 2.826, 36.437726], [2.827295, 2.826, 44.350898], [2.824496, 5.651693, 26.462817], [2.823508, 5.651693, 34.439661], [2.824304, 5.651693, 42.404482], [5.650512, 2.825693, 26.479386], [-0.001149, 2.825693, 34.439661], [-0.001551, 2.825693, 42.404393], [2.824502, 0.000307, 22.381862], [2.824317, 0.000307, 30.449176], [2.824852, 0.000307, 38.435792], [2.824568, 0.000307, 46.383446], [5.650271, 2.826307, 30.449821], [5.649508, 2.826307, 38.435792], [5.650459, 2.826307, 46.383249]]}}, "run_times": ["r²SCAN relaxation of a strained layer in the DFT code, 4 runs (20 atoms): 16 to 59 s each on 16 vCPUs (AMD EPYC, Intel Xeon).", "r²SCAN bands and permittivity of a strained layer in the DFT code, 2 runs (20 atoms): 78 to 141 s each on 16 vCPUs (Intel Xeon).", "r²SCAN, HSE06, dielectric-dependent hybrid and spin–orbit levels of a strained layer in the DFT code, 2 runs (20 atoms): 92 to 147 s each on 16 vCPUs (AMD EPYC, Intel Xeon).", "r²SCAN relaxation of the superlattice (120 atoms): 276 s on 16 vCPUs (Intel Xeon)."]}